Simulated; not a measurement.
{"material": "Ca(111) on N-ended Ti₃AlN(111) (antiperovskite structure)", "family": "metal films on conducting carbides and nitrides", "design": {"metal": "Ca(111)", "substrate": "Ti3AlN(111):N"}, "interface": "Ca(111) on N-ended Ti₃AlN(111) (antiperovskite structure)", "metal_structure": "fcc", "model": "A clean film on a clean face, at 0 K. It is strained to a common cell with at least six of its atoms to a layer, and never to a smaller one or a multiple of that, even where the two lattices match, so it usually meets the face at many different sites. The work of adhesion is the work to part them, or twice the metal's surface energy if that is less. The contact angle follows from it by the Young–Dupré equation.", "method": "r²SCAN+rVV10 with PAW at 450 eV, in the DFT code. The learned potential PET-MAD searched for the face's reconstruction and the film's placing, and DFT relaxed the lowest that it found, with the ceramic's lower half held and the film's outer layers rigid. There is no dipole correction. Each material's crystal and surface energy, and an insulator's band edges, were calculated once beforehand, and aren't among this design's timed runs.", "check_against_measurements": {"summary": "The work of adhesion was compared with published wetting, mostly read at second hand (Samsonov 1980, Xiao 1996, Nicholas 1998, Frage 2002, and others). Nearly all is of liquid drops, whose works were divided by 0.78, the median ratio of the liquids' measured tensions to the calculated surface energies. Only six pairs on these crystals were scored, too few for a verdict. Changes between Ag, Cu, Co and Ni on TiN were 0.89 J/m² off, against 1.68 for predicting none. The one change of substrate was 2.7 J/m² off, against a single doubtful angle for Co on ZrN, so the least change is supported only for a change of metal. On TiN and TiC, Ag, Cu, Co and Sn came out 0.5 to 1.2 J/m² too high. Pairs that reacted in the laboratory or were disputed were left out, though some are allowed here, such as Co on TiC. The angle was not scored, and the height is unchecked. Those six are all on the rock salt structure. Two that were found later, Cu on Mo₂C and Ag on Ti₂SnC, were missed by 0.1 and 0.2 J/m². The second was calculated to wet fully, so its value is just twice silver's surface energy. The other structures are unchecked, as are films of Sb, Bi and compounds.", "properties": {"work of adhesion": {"bar": "missed, with an error in a change of 1.30 J/m² where at most 0.45 was allowed, on 4 independent changes where 8 were needed", "least_change_taken_as_resolved": "1.5 J/m²"}}}, "warnings": ["This face's ending names its highest atoms, or an ionic crystal's highest cation, which needn't make up its whole outer plane."], "caution": "Some of these results are doubtful; see the notes after them.", "work_of_adhesion_J_per_m2": 1.12, "work_to_part_J_per_m2": 2.19, "work_to_part_before_sides_relax_J_per_m2": 2.47, "work_to_part_by_PET_MAD_J_per_m2": 1.93, "given_back_as_sides_relax_J_per_m2": {"film": 0.04, "ceramic": 0.24}, "contact_angle_degrees": 0, "metal_surface_energy_J_per_m2": 0.56, "ceramic_surface_energy_mean_of_both_faces_J_per_m2": 2.46, "first_layer_above_highest_ceramic_atom_angstrom": 1.71, "first_layer_to_nearest_ceramic_atom": {"Ca–Ti": {"least_angstrom": 3.02, "mean_angstrom": 3.21, "film_atoms": 9, "film_atoms_near_the_least": 6, "near_means_within_angstrom": 0.35}, "Ca–Al": {"least_angstrom": 2.93, "mean_angstrom": 3.58, "film_atoms": 9, "film_atoms_near_the_least": 1, "near_means_within_angstrom": 0.35}, "Ca–N": {"least_angstrom": 2.24, "mean_angstrom": 2.74, "film_atoms": 9, "film_atoms_near_the_least": 7, "near_means_within_angstrom": 0.35}}, "in_the_top_angstrom_of_a_cell_of_the_bare_face": "1 N, 3 Ti and 1 Al", "area_angstrom2": 116.7, "film_principal_strains": [-0.0136, -0.0136], "angle_as_laid_between_film_shortest_in_plane_bond_and_face_shortest_repeat_degrees": 0.0, "k_mesh": [3, 3, 1], "crystals": ["Ti₃AlN is indexed in Pm-3m, with a = 4.105 Å, as DFT relaxed it. It started from the Materials Project's entry mp-10675, which PET-MAD relaxed first."], "structure_relaxed_by_PET_MAD": {"cell_angstrom": [[11.61, 0.0, 0.0], [5.805, 10.054, 0.0], [0.0, 0.0, 30.938]], "elements": ["Ti", "Ti", "Ti", "Ti", "Ti", "Ti", "Ti", "Ti", "Ti", "Ti", "Ti", "Ti", "Al", "Al", "Al", "Al", "N", "N", "N", "N", "Ti", "Ti", "Ti", "Ti", "Ti", "Ti", "Ti", "Ti", "Ti", "Ti", "Ti", "Ti", "Al", "Al", "Al", "Al", "N", "N", "N", "N", "Ti", "Ti", "Ti", "Ti", "Ti", "Ti", "Ti", "Ti", "Ti", "Ti", "Ti", "Ti", "Al", "Al", "Al", "Al", "N", "N", "N", "N", "Ti", "Ti", "Ti", "Ti", "Ti", "Ti", "Ti", "Ti", "Ti", "Ti", "Ti", "Ti", "Al", "Al", "Al", "Al", "N", "N", "N", "N", "Ca", "Ca", "Ca", "Ca", "Ca", "Ca", "Ca", "Ca", "Ca", "Ca", "Ca", "Ca", "Ca", "Ca", "Ca", "Ca", "Ca", "Ca", "Ca", "Ca", "Ca", "Ca", "Ca", "Ca", "Ca", "Ca", "Ca", "Ca", "Ca", "Ca", "Ca", "Ca", "Ca", "Ca", "Ca", "Ca"], "positions_angstrom": [[5.802, 1.67, 5.724], [8.704, 6.698, 5.724], [11.606, 1.67, 5.724], [14.509, 6.698, 5.724], [7.253, 4.186, 5.719], [10.156, 9.213, 5.719], [13.058, 4.186, 5.719], [15.961, 9.213, 5.719], [4.349, 4.186, 5.721], [7.252, 9.213, 5.721], [10.154, 4.186, 5.721], [13.057, 9.213, 5.721], [2.9, 1.672, 5.5], [5.802, 6.699, 5.5], [8.705, 1.672, 5.5], [11.607, 6.699, 5.5], [5.803, 3.35, 6.836], [8.706, 8.377, 6.836], [11.608, 3.35, 6.836], [14.511, 8.377, 6.836], [2.902, 0.004, 8.025], [5.804, 5.032, 8.025], [8.706, 0.004, 8.025], [11.609, 5.032, 8.025], [4.348, 2.51, 8.024], [7.251, 7.537, 8.024], [10.153, 2.51, 8.024], [13.056, 7.537, 8.024], [1.455, 2.509, 8.024], [4.358, 7.536, 8.024], [7.26, 2.509, 8.024], [10.162, 7.536, 8.024], [17.413, 10.053, 7.974], [14.511, 5.026, 7.974], [11.608, 10.053, 7.974], [8.706, 5.026, 7.974], [2.902, 1.676, 9.207], [5.805, 6.703, 9.207], [8.707, 1.676, 9.207], [11.61, 6.703, 9.207], [2.901, 3.362, 10.454], [5.828, 8.369, 10.402], [8.707, 3.401, 10.309], [11.585, 8.371, 10.402], [1.47, 0.815, 10.402], [4.342, 5.853, 10.451], [7.213, 0.808, 10.31], [10.15, 5.886, 10.4], [4.333, 0.82, 10.401], [7.257, 5.886, 10.402], [10.199, 0.812, 10.306], [13.068, 5.854, 10.451], [5.794, 3.357, 10.392], [8.708, 8.377, 10.399], [11.625, 3.357, 10.386], [14.513, 8.362, 10.381], [17.418, 10.052, 11.595], [14.512, 5.026, 11.739], [11.598, 10.054, 11.6], [8.702, 5.037, 11.601], [5.866, 1.676, 12.775], [8.702, 6.605, 12.922], [11.544, 1.677, 12.762], [14.509, 6.687, 12.98], [7.282, 4.126, 12.766], [10.24, 9.263, 12.922], [13.076, 4.198, 12.99], [15.919, 9.263, 12.746], [4.337, 4.196, 12.989], [7.16, 9.266, 12.919], [10.129, 4.129, 12.753], [13.091, 9.266, 12.755], [2.899, 1.679, 12.776], [5.796, 6.703, 12.779], [8.71, 1.676, 12.462], [11.612, 6.702, 12.774], [5.894, 3.296, 13.976], [8.7, 8.378, 13.703], [11.523, 3.312, 13.958], [14.499, 8.473, 13.957], [18.246, 5.017, 15.594], [16.389, 1.821, 15.608], [20.275, 8.421, 15.94], [14.479, 5.091, 15.923], [12.545, 1.81, 15.611], [16.333, 8.384, 15.593], [22.305, 5.006, 15.586], [20.22, 1.751, 15.396], [24.234, 8.372, 15.587], [20.238, 6.17, 19.026], [18.301, 2.849, 18.97], [22.201, 9.569, 19.027], [16.396, 6.219, 19.034], [14.43, 2.826, 19.03], [18.28, 9.565, 19.024], [24.083, 6.211, 19.024], [22.155, 2.839, 18.966], [26.042, 9.553, 18.952], [22.154, 7.316, 22.234], [20.219, 3.964, 22.234], [18.284, 0.613, 22.234], [18.284, 7.316, 22.234], [16.349, 3.964, 22.234], [14.414, 0.613, 22.234], [14.414, 7.316, 22.234], [12.479, 3.964, 22.234], [10.544, 0.613, 22.234], [18.284, 5.082, 25.438], [16.349, 1.73, 25.438], [20.219, 8.433, 25.438], [14.414, 5.082, 25.438], [12.479, 1.73, 25.438], [16.349, 8.433, 25.438], [22.154, 5.082, 25.438], [20.219, 1.73, 25.438], [24.088, 8.433, 25.438]]}, "structure_relaxed_by_DFT": {"cell_angstrom": [[11.61, 0.0, 0.0], [5.805, 10.054, 0.0], [0.0, 0.0, 30.938]], "elements": ["Ti", "Ti", "Ti", "Ti", "Ti", "Ti", "Ti", "Ti", "Ti", "Ti", "Ti", "Ti", "Al", "Al", "Al", "Al", "N", "N", "N", "N", "Ti", "Ti", "Ti", "Ti", "Ti", "Ti", "Ti", "Ti", "Ti", "Ti", "Ti", "Ti", "Al", "Al", "Al", "Al", "N", "N", "N", "N", "Ti", "Ti", "Ti", "Ti", "Ti", "Ti", "Ti", "Ti", "Ti", "Ti", "Ti", "Ti", "Al", "Al", "Al", "Al", "N", "N", "N", "N", "Ti", "Ti", "Ti", "Ti", "Ti", "Ti", "Ti", "Ti", "Ti", "Ti", "Ti", "Ti", "Al", "Al", "Al", "Al", "N", "N", "N", "N", "Ca", "Ca", "Ca", "Ca", "Ca", "Ca", "Ca", "Ca", "Ca", "Ca", "Ca", "Ca", "Ca", "Ca", "Ca", "Ca", "Ca", "Ca", "Ca", "Ca", "Ca", "Ca", "Ca", "Ca", "Ca", "Ca", "Ca", "Ca", "Ca", "Ca", "Ca", "Ca", "Ca", "Ca", "Ca", "Ca"], "positions_angstrom": [[5.802, 1.67, 5.724], [8.704, 6.698, 5.724], [11.606, 1.67, 5.724], [14.509, 6.698, 5.724], [7.253, 4.186, 5.719], [10.156, 9.213, 5.719], [13.058, 4.186, 5.719], [15.961, 9.213, 5.719], [4.349, 4.186, 5.721], [7.252, 9.213, 5.721], [10.154, 4.186, 5.721], [13.057, 9.213, 5.721], [2.9, 1.672, 5.5], [5.802, 6.699, 5.5], [8.705, 1.672, 5.5], [11.607, 6.699, 5.5], [5.803, 3.35, 6.836], [8.706, 8.377, 6.836], [11.608, 3.35, 6.836], [14.511, 8.377, 6.836], [2.902, 0.004, 8.025], [5.804, 5.032, 8.025], [8.706, 0.004, 8.025], [11.609, 5.032, 8.025], [4.348, 2.51, 8.024], [7.251, 7.537, 8.024], [10.153, 2.51, 8.024], [13.056, 7.537, 8.024], [1.455, 2.509, 8.024], [4.358, 7.536, 8.024], [7.26, 2.509, 8.024], [10.162, 7.536, 8.024], [17.413, 10.053, 7.974], [14.511, 5.026, 7.974], [11.608, 10.053, 7.974], [8.706, 5.026, 7.974], [2.902, 1.676, 9.207], [5.805, 6.703, 9.207], [8.707, 1.676, 9.207], [11.61, 6.703, 9.207], [2.899, 3.354, 10.432], [5.816, 8.37, 10.393], [8.704, 3.392, 10.306], [11.591, 8.371, 10.392], [1.465, 0.831, 10.394], [4.346, 5.863, 10.43], [7.218, 0.818, 10.306], [10.155, 5.884, 10.392], [4.333, 0.83, 10.396], [7.25, 5.884, 10.396], [10.19, 0.818, 10.307], [13.061, 5.862, 10.432], [5.792, 3.358, 10.403], [8.704, 8.379, 10.416], [11.616, 3.358, 10.401], [14.509, 8.367, 10.401], [17.411, 10.056, 11.584], [14.508, 5.026, 11.691], [11.603, 10.057, 11.585], [8.7, 5.029, 11.582], [5.876, 1.675, 12.726], [8.702, 6.628, 12.824], [11.525, 1.677, 12.719], [14.504, 6.7, 12.909], [7.29, 4.123, 12.722], [10.216, 9.252, 12.821], [13.056, 4.194, 12.909], [15.919, 9.288, 12.717], [4.343, 4.193, 12.915], [7.187, 9.252, 12.821], [10.11, 4.124, 12.717], [13.091, 9.286, 12.718], [2.893, 1.685, 12.794], [5.791, 6.704, 12.788], [8.702, 1.676, 12.514], [11.61, 6.701, 12.784], [5.841, 3.331, 13.902], [8.702, 8.378, 13.642], [11.554, 3.333, 13.894], [14.5, 8.426, 13.891], [18.237, 5.007, 15.552], [16.388, 1.811, 15.552], [20.276, 8.403, 15.881], [14.469, 5.051, 15.861], [12.544, 1.8, 15.559], [16.322, 8.335, 15.557], [22.318, 4.994, 15.548], [20.252, 1.705, 15.444], [24.245, 8.332, 15.546], [20.242, 6.152, 18.926], [18.308, 2.834, 18.888], [22.207, 9.558, 18.927], [16.401, 6.204, 18.931], [14.434, 2.805, 18.931], [18.282, 9.554, 18.927], [24.082, 6.202, 18.923], [22.167, 2.828, 18.88], [26.047, 9.538, 18.871], [22.16, 7.318, 22.144], [20.225, 3.967, 22.144], [18.29, 0.615, 22.144], [18.29, 7.318, 22.144], [16.355, 3.967, 22.144], [14.42, 0.615, 22.144], [14.42, 7.318, 22.144], [12.485, 3.967, 22.144], [10.55, 0.615, 22.144], [18.29, 5.084, 25.347], [16.355, 1.732, 25.347], [20.225, 8.435, 25.347], [14.42, 5.084, 25.347], [12.485, 1.732, 25.347], [16.355, 8.435, 25.347], [22.16, 5.084, 25.347], [20.225, 1.732, 25.347], [24.095, 8.435, 25.347]]}, "work_of_adhesion_is_capped": "The calculated work to part is larger than the metal's own work of cohesion, so the work of adhesion is the latter. The work to part is the interface's, and a margin of under about 0.1 J/m² doesn't settle which would break first.", "notes_on_the_results": {"warnings": ["The ceramic's top, from which the height is taken, is at its highest N, and 0.24 Å above the bare face's. Of the atoms in its outer 1 Å, 3 of 4 N have risen by 0.23 to 0.24 Å, 6 of 12 Ti have sunk by 0.11 to 0.12 Å and 1 of 4 Al has sunk by 0.21 Å. The rest have kept their heights within 0.1 Å."]}, "run_times": ["search of a film's placings with PET-MAD (116 atoms): 79 s on 16 vCPUs (AMD EPYC).", "r²SCAN+rVV10 relaxation of a slab, 5 runs (36 to 116 atoms): 44 to 664 s each on 16 vCPUs (AMD EPYC)."]}